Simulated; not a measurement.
{"formula": "GaSb", "space_group": "F-43m", "property": "a dopant's or impurity's charge states, levels and formation energy", "of": {"defect": "Hf on Ga's site"}, "series": ["Guests on Ga's site in GaSb (F-43m)", "Hf on Ga's site in different crystals"], "results": {"r²SCAN+rVV10": {"method": {"name": "r²SCAN+rVV10 supercell at one k-point, searched from several starting structures in PBEsol, with more supplied afterwards, corrected for its size, and set against HSE06's band edges, with the energies of the states that are stable or nearly so from a larger supercell of 128 atoms at four k-points", "program": "VASP 6.6.1 for the supercells and the alignment of the band edges, and our DFT code for the host's permittivities, gap in HSE06 and competing phases, with our own scripts for the search, the relaxations and the size correction", "known_error": "As it's run here, against 33 measured levels of 4d and 5d metals on a site (21 in Si or Ge), this method was 0.18 eV off on average, or 14% of the gap (35% at worst), and mostly too high, where guessing mid-gap is 26% off. Any that it didn't find in the gap (5) count as at its edge. That passed our mark. As it's run here, 16 levels of single donors were 0.12 eV from measured ones on average, or 39% of their mean depth. It gave no value for 4 more, which may be the harder ones. The tests of the method as it's run here weren't blind: the calculation, and our rules for which values count, were refined after results on those cases had been seen, though nothing was fitted to them. With earlier builds and no larger supercell, a blind test missed our pass mark on 20 donors, whose depths were 0.15 eV from measured ones on average (75% of the mean depth). Formation energies were checked only for 8 interstitial 3d metals in Si, and were 0.43 eV (16%) from measured ones on average, and mostly too low.", "formation_energies": "They are VASP's, all lowered by 0.03 eV, which is our DFT code's difference from it on single points at a charge of +1, each with its own elements. That is because VASP's PAW files here are lighter."}, "values": {"host_band_gap_in_HSE06_eV": 0.88, "stable_charges": [1, 0, -1], "transition_levels": [{"charges": "+1/0", "above_valence_band_eV": 0.74, "below_conduction_band_eV": 0.14}, {"charges": "0/-1", "above_valence_band_eV": 0.82, "below_conduction_band_eV": 0.06}], "formation_energy_with_fermi_level_at_valence_band_top_eV": {"+1": 2.03, "0": 2.77, "-1": 3.6, "-2": 4.83}, "formation_energy_with_fermi_level_in_mid_gap_eV": 2.47, "growth_for_these_energies": {"favours_the_defect": "most", "chemical_potentials_from_elements_at_0_K_eV": {"Hf": -1.19, "Ga": -0.19}, "in_equilibrium_with": ["solid Hf₂GaSb₃ from the Materials Project"]}, "unpaired_electrons": {"+1": 0, "0": 1, "-1": 2}}, "bader_charges": {"method": "Bader's partition of r²SCAN+rVV10's density in our DFT code, on VASP's structures and spins, in units of e. They are usually much smaller than formal charges.", "by_the_cell's_charge": {"+1": {"guest": 1.59, "atom_that_it_replaces": 0.37, "nearest_neighbours": [{"element": "Sb", "count": 4, "mean_charge": -0.67, "in_the_perfect_crystal": -0.37}]}, "0": {"guest": 1.47, "atom_that_it_replaces": 0.37, "nearest_neighbours": [{"element": "Ga", "count": 3, "mean_charge": 0.15, "in_the_perfect_crystal": 0.37}, {"element": "Sb", "count": 6, "mean_charge": -0.48, "in_the_perfect_crystal": -0.37}]}, "−1": {"guest": 1.36, "atom_that_it_replaces": 0.37, "nearest_neighbours": [{"element": "Ga", "count": 3, "mean_charge": 0.14, "in_the_perfect_crystal": 0.37}, {"element": "Sb", "count": 6, "mean_charge": -0.5, "in_the_perfect_crystal": -0.37}]}}}, "second_code": {"method": "Our DFT code repeated the stable states in r²SCAN+rVV10 as single points on VASP's structures and spins, with its own PAW files and its own energies of the elements. It then searched each for a lower electronic state, with the spin free and the atoms held. The structures, the band edges, any change in a larger supercell and any hydrogen-like estimate are taken from the first calculation, so those aren't checked.", "levels_above_valence_band": {"(+1/0)": {"VASP_eV": 0.74, "dft_eV": 0.78, "difference_as_percent_of_the_gap": 4.2}, "(0/−1)": {"VASP_eV": 0.82, "dft_eV": 0.82, "difference_as_percent_of_the_gap": 0.2}}, "formation_energy_from_the_elements_in_mid_gap": {"VASP_eV": 1.5, "dft_eV": 1.47, "difference_as_percent": -2.1}, "search_by_charge": {"+1": "It found no state more than 0.05 eV lower.", "0": "It found no state more than 0.05 eV lower.", "−1": "It found no state more than 0.05 eV lower."}}, "g0w0": {"method": "Our DFT code ran G₀W₀ from r²SCAN, without spin–orbit coupling, on the host's own cell, with a k-mesh of 4×4×4, and on the defect's closed shells, with the supercell's 54 sites and one k-point. A closed shell's quasiparticle gives the level with the atoms held, and our own code corrects that for the cell's size, taking its charge as a point. VASP's energy of the relaxation that follows is added where an electron leaves, and subtracted where one arrives. A level that takes several electrons at once is the mean of its steps. These levels weren't converged in the cell's size or checked against measurements, and a d or f level can depend strongly on the functional from which G₀W₀ starts.", "host's_gap_eV": 0.86, "levels": {"(+1/0)": {"r²SCAN+rVV10's_level_as_percent_of_HSE06's_gap": 84, "G₀W₀'s_level_above_its_valence_band_eV": 0.89, "as_percent_of_its_gap": 103, "steps": [{"from_charge": 1, "to_charge": 0, "G₀W₀'s_level_with_the_atoms_held_eV": 0.94, "r²SCAN+rVV10's_relaxation_energy_eV": 0.24, "change_in_a_larger_supercell_eV": 0.2}]}}}}, "HSE06": {"method": {"name": "HSE06 supercell at one k-point, with the atoms relaxed from where r²SCAN+rVV10 left them after a search in PBEsol, and from the structures that were supplied afterwards, and corrected for its size, with r²SCAN+rVV10's changes of energy in a larger supercell of 128 atoms at four k-points", "program": "Our DFT code, after the semilocal runs in VASP 6.6.1, with our own scripts for the search, the relaxations and the size correction", "known_error": "As it's run here, against 33 measured levels of 4d and 5d metals on a site (21 in Si or Ge), this method was 0.12 eV off on average, or 10% of the gap (32% at worst), and mostly too high, where guessing mid-gap is 26% off. Any that it didn't find in the gap (6) count as at its edge. That passed our mark. As it's run here, 19 levels of single donors were 0.10 eV from measured ones on average, or 32% of their mean depth. It gave no value for 1 more, which may be the harder ones. The tests of the method as it's run here weren't blind: the calculation, and our rules for which values count, were refined after results on those cases had been seen, though nothing was fitted to them. With an earlier build of VASP, no larger supercell and the atoms held, a blind test missed our pass mark on 20 donors, whose depths were 0.13 eV from measured ones on average (59% of the mean depth)."}, "values": {"host_band_gap_eV": 0.88, "stable_charges": [1, 0], "transition_levels": [{"charges": "+1/0", "above_valence_band_eV": 0.65, "below_conduction_band_eV": 0.23}], "capture_of_a_carrier": {"check_of_the_relaxation_energy": {"method": "r²SCAN+rVV10 in VASP, on its own structures, corrected for each cell's size", "in_the_first_supercell_at_one_k_point_eV": 0.18, "in_128_atoms_with_four_k_points_eV": 0.31}, "doubt": "In r²SCAN+rVV10 a larger supercell with four k-points makes the relaxation energy 72% higher. Neither cell's value is known to be right. This capture's own is the first cell's, so it and the distance, Huang–Rhys factor, barrier and emission that go with it can't be trusted. The zero-phonon line doesn't depend on it.", "charge_before": 0, "captures": "hole", "zero_phonon_line_eV": 0.65, "relaxation_energy_eV": 0.08, "mean_phonon_energy_meV": null, "huang_rhys_factor": null, "classical_barrier_to_nonradiative_capture_eV": null, "emission_peak_if_radiative_eV": null, "emission_width_at_300_K_eV": null}}}, "DD-RSH-CAM": {"method": {"name": "DD-RSH-CAM supercell at one k-point, with the atoms relaxed from where r²SCAN+rVV10 left them after a search in PBEsol, and from the structures that were supplied afterwards, and corrected for its size, with r²SCAN+rVV10's changes of energy in a larger supercell of 128 atoms at four k-points", "program": "Our DFT code, after the semilocal runs in VASP 6.6.1, with our own scripts for the search, the relaxations and the size correction", "known_error": "As it's run here, against 31 measured levels of 4d and 5d metals on a site (21 in Si or Ge), this method was 0.17 eV off on average, or 13% of the gap (32% at worst), and mostly too high, where guessing mid-gap is 25% off. Any that it didn't find in the gap (6) count as at its edge. That passed our mark. It gave no value for 2 more. As it's run here, 20 levels of single donors were 0.15 eV from measured ones on average, or 50% of their mean depth, and mostly too deep. The tests of the method as it's run here weren't blind: the calculation, and our rules for which values count, were refined after results on those cases had been seen, though nothing was fitted to them. With an earlier build of VASP, no larger supercell and the atoms held, a blind test missed our pass mark on 17 donors, whose depths were 0.19 eV from measured ones on average (79% of the mean depth)."}, "values": {"host_band_gap_eV": 1.01, "stable_charges": [1, 0, -1], "transition_levels": [{"charges": "+1/0", "above_valence_band_eV": 0.55, "below_conduction_band_eV": 0.47}, {"charges": "0/-1", "above_valence_band_eV": 0.78, "below_conduction_band_eV": 0.23}], "capture_of_a_carrier": {"check_of_the_relaxation_energy": {"method": "r²SCAN+rVV10 in VASP, on its own structures, corrected for each cell's size", "in_the_first_supercell_at_one_k_point_eV": 0.18, "in_128_atoms_with_four_k_points_eV": 0.31}, "doubt": "In r²SCAN+rVV10 a larger supercell with four k-points makes the relaxation energy 72% higher. Neither cell's value is known to be right. This capture's own is the first cell's, so it and the distance, Huang–Rhys factor, barrier and emission that go with it can't be trusted. The zero-phonon line doesn't depend on it.", "charge_before": 0, "captures": "hole", "zero_phonon_line_eV": 0.55, "relaxation_energy_eV": 0.03, "mean_phonon_energy_meV": null, "huang_rhys_factor": null, "classical_barrier_to_nonradiative_capture_eV": null, "emission_peak_if_radiative_eV": null, "emission_width_at_300_K_eV": null}}}}, "formation_energy_from_the_elements_in_mid_gap": {"about": "The guest comes from its element at 0 K, and any atom that it replaces returns to its own, so no compound limits their chemical potentials. The Fermi level is in the middle of HSE06's gap, and each method has its own lowest charge there. The elements have r²SCAN's structures and magnetic orders in each method, but for weak moments and moves worth under 0.05 eV, and any change that r²SCAN found in a larger supercell is added in each, unless the notes on HSE06 say otherwise. Unless it's noted otherwise, the r²SCAN and rev-vdW-DF2 values are VASP's, shifted by our DFT code's difference from it on single points in r²SCAN. The HSE06 value comes from the same code and supercells as its levels, with no dispersion forces. The rev-vdW-DF2 value comes from single points in VASP on r²SCAN's structures and spins, at each charge within 0.5 eV of the lowest in r²SCAN. HSE06's and rev-vdW-DF2's formation energies haven't been checked against measurements. The charge in mid-gap is +1 in r²SCAN+rVV10, +1 in HSE06, 0 in rev-vdW-DF2. HSE06's value rests on elemental Hf, and a hybrid is poorly suited to a metal with partly filled d bands.", "r²SCAN+rVV10": {"program": "VASP, shifted towards our DFT code", "charge": 1, "energy_eV": 1.47}, "HSE06": {"program": "our DFT code", "charge": 1, "energy_eV": 1.61, "by_charge_with_fermi_level_at_valence_band_top_eV": {"+1": 1.17, "0": 1.82}}, "rev-vdW-DF2": {"program": "VASP, shifted towards our DFT code", "charge": 0, "energy_eV": 1.48}, "agreement": {"on_the_sign": "they agree", "spread_eV": 0.14, "spread_as_percent_of_the_mean_size": 9}}, "explaining_quantities": {"about": "These are for the first supercell, and the charges that came out stable, except those whose energy is only an estimate. Each functional relaxes from the last one's structure, and stops once it's predicted to gain under 8 meV more (16 in r²SCAN, after its first step), so distances may be a few hundredths of an Å off its own minimum, or still the last one's. One k-point can split bonds that should be equal, by as much as 6% for a soft centre in a narrow gap, and so a splitting of that size doesn't show a real distortion. A guest's move off its site may be false too. Orbitals are Kohn–Sham ones at the supercell's one k-point, which misses the band edges, and count from that functional's own valence-band top with no correction for the cell's charge, so they aren't transition levels. The nearest atoms needn't all be bonded.", "host_band_edges_on_r²SCAN+rVV10's_structure_with_the_mean_potentials_aligned": {"r²SCAN+rVV10": {"valence_band_top_eV": 0.0, "conduction_band_bottom_eV": 0.5}, "HSE06": {"valence_band_top_eV": -0.2, "conduction_band_bottom_eV": 0.67}}, "host_static_permittivity_in_r²SCAN_principal_values": [16.3, 16.3, 16.3], "r²SCAN+rVV10": {"moments_and_shares": "within VASP's atomic spheres", "nearest_atoms_of_the_replaced_atom_Å": {"Sb": [2.64, 2.64, 2.64, 2.64]}, "by_charge": {"+1": {"nearest_atoms_Å": {"Sb": [2.77, 2.77, 2.79, 2.79]}, "largest_move_of_a_host_atom_Å": 0.23, "the_cell's_moment_μB": 0, "highest_filled_orbital": {"eV": -0.28, "percent_on_the_guest": 5}, "lowest_empty_orbital": {"eV": 0.71, "percent_on_the_guest": 65}}, "0": {"nearest_atoms_Å": {"Ga": [2.79, 2.88, 2.88], "Sb": [2.87, 2.87, 2.95, 3.08, 3.19, 3.2]}, "guest_off_its_site_Å": 2.45, "largest_move_of_a_host_atom_Å": 0.47, "the_cell's_moment_μB": 1, "moment_on_the_guest_μB": 0.4, "highest_filled_orbital": {"eV": 0.22, "percent_on_the_guest": 47}, "lowest_empty_orbital": {"eV": 0.77, "percent_on_the_guest": 44}}, "-1": {"nearest_atoms_Å": {"Ga": [2.76, 2.79, 2.9], "Sb": [2.91, 2.92, 2.95, 3.14, 3.16, 3.18]}, "guest_off_its_site_Å": 2.48, "largest_move_of_a_host_atom_Å": 0.5, "the_cell's_moment_μB": 2, "moment_on_the_guest_μB": 0.67, "highest_filled_orbital": {"eV": 0.57, "percent_on_the_guest": 40}, "lowest_empty_orbital": {"eV": 0.97, "percent_on_the_guest": 32}}}}, "HSE06": {"moments_and_shares": "Hirshfeld's and Voronoi's, in our DFT code", "nearest_atoms_of_the_replaced_atom_Å": {"Sb": [2.64, 2.64, 2.64, 2.64]}, "by_charge": {"+1": {"no_atom_moved_in_this_functional": true, "nearest_atoms_Å": {"Sb": [2.77, 2.77, 2.79, 2.79]}, "largest_move_of_a_host_atom_Å": 0.23, "the_cell's_moment_μB": 0, "highest_filled_orbital": {"eV": -0.34, "percent_on_the_guest": 4}, "lowest_empty_orbital": {"eV": 1.11, "percent_on_the_guest": 47}}, "0": {"nearest_atoms_Å": {"Sb": [2.77, 2.77, 2.79, 2.79]}, "guest_off_its_site_Å": 0.1, "largest_move_of_a_host_atom_Å": 0.19, "the_cell's_moment_μB": 1, "moment_on_the_guest_μB": 0.62, "highest_filled_orbital": {"eV": 0.5, "percent_on_the_guest": 52}, "lowest_empty_orbital": {"eV": 1.35, "percent_on_the_guest": 41}}}}, "DD-RSH-CAM": {"moments_and_shares": "Hirshfeld's and Voronoi's, in our DFT code", "nearest_atoms_of_the_replaced_atom_Å": {"Sb": [2.64, 2.64, 2.64, 2.64]}, "by_charge": {"+1": {"nearest_atoms_Å": {"Sb": [2.76, 2.76, 2.77, 2.77]}, "largest_move_of_a_host_atom_Å": 0.22, "the_cell's_moment_μB": 0, "highest_filled_orbital": {"eV": -0.32, "percent_on_the_guest": 4}, "lowest_empty_orbital": {"eV": 1.04, "percent_on_the_guest": 46}}, "0": {"nearest_atoms_Å": {"Ga": [2.81, 2.9, 2.91], "Sb": [2.85, 2.85, 2.92, 3.07, 3.17, 3.17]}, "guest_off_its_site_Å": 2.44, "largest_move_of_a_host_atom_Å": 0.54, "the_cell's_moment_μB": 1, "moment_on_the_guest_μB": 0.45, "highest_filled_orbital": {"eV": 0.26, "percent_on_the_guest": 32}, "lowest_empty_orbital": {"eV": 1.06, "percent_on_the_guest": 28}}, "-1": {"nearest_atoms_Å": {"Ga": [2.79, 2.81, 2.9], "Sb": [2.89, 2.89, 2.91, 3.12, 3.13, 3.15]}, "guest_off_its_site_Å": 2.47, "largest_move_of_a_host_atom_Å": 0.55, "the_cell's_moment_μB": 2, "moment_on_the_guest_μB": 0.78, "highest_filled_orbital": {"eV": 0.6, "percent_on_the_guest": 27}, "lowest_empty_orbital": {"eV": 1.26, "percent_on_the_guest": 19}}}}}, "structure": {"host": {"relaxed_in": "r²SCAN+rVV10", "relaxed_by": "our DFT code", "cell": {"a": 6.105}, "sites": [["Ga", "4a", 0, 0, 0], ["Sb", "4c", 0.25, 0.25, 0.25]], "starting_structure": "a calculated one from the Materials Project"}, "defect_in_r²SCAN+rVV10": {"supercell_vectors_Å": [[9.157, 0.0, -9.157], [0.0, 9.157, -9.157], [9.157, 9.157, 0.0]], "the_16_nearest_atoms_from_the_guest_by_charge_Å": {"+1": [["Sb", -1.63, -1.47, 1.69], ["Sb", 1.7, -1.47, -1.63], ["Sb", -1.53, 1.76, -1.52], ["Sb", 1.56, 1.73, 1.55], ["Ga", -3.08, -2.92, 0.0], ["Ga", 0.01, -2.93, -3.08], ["Ga", 3.14, -2.92, 0.06], ["Ga", 0.06, -2.92, 3.14], ["Ga", -3.05, 0.18, -3.05], ["Ga", 3.12, 0.23, -3.07], ["Ga", 3.1, 0.19, 3.1], ["Ga", -3.07, 0.23, 3.13], ["Ga", 0.06, 3.25, -3.04], ["Ga", -3.05, 3.25, 0.06], ["Ga", 0.0, 3.24, 3.09], ["Ga", 3.09, 3.24, 0.0]], "0": [["Ga", -1.57, 1.69, -1.57], ["Sb", -0.09, 0.0, 2.87], ["Sb", 2.87, 0.01, -0.07], ["Ga", 1.57, -1.63, -1.78], ["Ga", -1.79, -1.64, 1.56], ["Sb", 0.18, 2.94, 0.18], ["Sb", -0.13, -3.07, -0.13], ["Sb", -0.1, -0.05, -3.19], ["Sb", -3.2, -0.04, -0.11], ["Sb", 2.62, 2.78, 2.62], ["Ga", 1.35, -1.59, 4.44], ["Ga", 4.44, -1.59, 1.37], ["Ga", 4.43, 1.45, -1.66], ["Ga", -1.68, 1.44, 4.43], ["Ga", 1.39, 4.49, -1.61], ["Ga", -1.61, 4.49, 1.39]], "-1": [["Ga", 1.56, -1.59, -1.63], ["Ga", -1.6, 1.68, -1.55], ["Ga", -1.75, -1.67, 1.59], ["Sb", 2.91, 0.13, 0.06], ["Sb", -0.09, -0.01, 2.92], ["Sb", 0.16, 2.94, 0.21], ["Sb", -0.14, -3.14, -0.03], ["Sb", -0.11, -0.01, -3.15], ["Sb", -3.18, -0.04, -0.05], ["Sb", 2.61, 2.75, 2.64], ["Ga", 4.43, -1.59, 1.38], ["Ga", 1.36, -1.61, 4.48], ["Ga", 1.4, 4.48, -1.56], ["Ga", 4.46, 1.45, -1.61], ["Ga", -1.62, 4.49, 1.43], ["Ga", -1.66, 1.44, 4.48]]}}}, "notes": {"on all the methods": ["Charges from +1 to −3 were calculated, in a supercell of 54 atoms whose images lie 12.9 Å apart. There, at one mean-value k-point, away from Γ, VASP relaxed 77 defect structures with PBEsol, and then, with r²SCAN+rVV10, the best at each charge that the defect held. A relaxation stops, often at its first step in the second functional, once it is predicted to gain under 4 meV more in the first or 8 meV in the second (16 after its first step), and that gain is counted. One that runs out of steps may have up to 50 meV left. The size correction (after Kumagai and Oba) uses a static permittivity of 16.3. Across a direct gap of only 0.53 eV that permittivity may be too large, and so the correction too small. Of the structures in PBEsol, 44 began from random distortions, at charges of +1, 0, −1, −2 and −3. Where PBEsol left other forms near the best there, the lowest few were relaxed in r²SCAN+rVV10 too. Last, seven in PBEsol began from the best structure of a nearby charge. That stage, with its finds carried to nearby charges, lowered the first supercell's own state by 0.17 eV at 0 and 0.30 eV at −1. After all that, one more structure was supplied, since other runs of ours suggested a lower state or a further stable charge. At 0 there was one from an earlier pass of this study's search in PBEsol, at the same charge or the next. That one was relaxed in r²SCAN+rVV10 in the first supercell and, if it was sound there, in the larger one, which decides. At 0 it gave no clearly lower state that is counted in r²SCAN+rVV10.", "Only the nearest neighbours are listed, so longer bonds may be left out.", "Every value leaves out spin–orbit coupling, which in r²SCAN+rVV10 narrows the host's gap by 0.22 eV (42%). It is strong in the 5d shell of Hf, so any level or spin that involves that shell is less sure.", "The host was relaxed with its symmetry kept. On a coarser k-mesh that both codes took, VASP's gap with the supercell's PAW files differs from our DFT code's in HSE06 by +0.007 eV (+0.8%), and in DD-RSH-CAM by +0.060 eV (+5.9%). The conduction-band bottom is set by our DFT code's gap, so depths below it from VASP's cells would change by as much against VASP's own.", "DD-RSH-CAM's share of exact exchange comes from the electronic permittivity in r²SCAN, and wasn't made self-consistent. Fitted to the screening in the random-phase approximation on r²SCAN's bands, its inverse range is 1.16 Å⁻¹.", "The search can still miss a lower structure. In 91 settled defects of a random sample, twelve further random starting structures at each charge that they held lowered the least energy at some Fermi level by over 0.1 eV in 11, in r²SCAN's first supercell. The median of those falls was 0.4 eV (17% of the gap), and the largest 1.9 eV. Counting unstable charges too, 27 of 424 states fell by over 0.1 eV. This record's values include no such further random structures.", "At a charge of 0 and −1, the search's last stage replaced its earlier state, for a gain of under 0.5 eV. That earlier state could still be the lower in a larger supercell or a hybrid.", "To scale any error here, 0.1 eV is 11% of this crystal's gap in HSE06. The tests and other runs of ours that the methods' notes cite mostly used earlier builds of the programs."], "on r²SCAN+rVV10": ["Aligned by the mean electrostatic potential, HSE06's valence-band top lies 0.20 eV below r²SCAN+rVV10's, and its conduction-band bottom 0.18 eV above r²SCAN+rVV10's, whose gap is 0.50 eV with the supercell's settings. Unless it is said below, a deep level stays put while those edges move, so its depth changes by that edge's shift.", "With r²SCAN+rVV10, VASP also relaxed the states that are stable or nearly so in a larger supercell, of 128 atoms whose images lie 17.3 Å apart, and corrected them likewise. That changed their energies by +0.04 eV at +1, +0.23 eV at 0, +0.02 eV at 0 with the electron trapped and +0.09 eV at −1. In that cell they and the perfect crystal were last relaxed with four k-points in place of one, which by itself changed their energies by up to 0.09 eV, except that a state with a trapped or a widely spread carrier kept one, and takes that change from a state without it. The results include those changes, while the structures are the first cell's. Any other charge takes the change of the nearest one that was repeated without a trapped carrier. Counting from the valence-band top, the first cell alone gave (+1/0) at 0.55 eV. A still larger cell might move (+1/0) and (0/−1) by up to as much again, either way.", "At a charge of +1, it has 4 Sb at 2.78 Å, where Ga had 4 Sb at 2.64 Å. At a charge of 0, with one unpaired electron and 63% of the atoms' spin on one Hf, it has 3 Ga at 2.79 to 2.88 Å and 6 Sb at 2.87 to 3.20 Å, where Ga had 4 Sb at 2.64 Å (of which 1 Sb is now 4.63 Å away), and lies 2.4 Å off the site. At a charge of −1, with two unpaired electrons and 60% of the atoms' spin on one Hf, it has 3 Ga at 2.76 to 2.90 Å and 6 Sb at 2.91 to 3.18 Å, where Ga had 4 Sb at 2.64 Å (of which 1 Sb is now 4.62 Å away), and lies 2.5 Å off the site.", "At a charge of −3 it or the atoms near it can rearrange, but the best such structure that was found misses being stable by 0.58 eV where it comes nearest: it has 2 Ga at 2.67 Å and 4 Sb at 2.79 to 2.88 Å, where Ga had 4 Sb at 2.64 Å, and lies 0.8 Å off the site, and 2 Ga atoms have moved 1.5 Å towards the defect's site.", "Where Hf has a partly filled d or f shell, its levels are less sure, since r²SCAN misplaces such a shell.", "At a charge of −2, where it isn't stable, the last carriers may be the band's own, which only so small a cell holds near the defect. The level (0/−1) lies inside r²SCAN's own conduction band, and would leave the gap if it moved with that edge to HSE06's. The level (0/−1) lies so near the conduction-band bottom that the charge −1 may not be stable. The charge 0 is stable by only 0.04 eV, which is within this method's error, so it may not be stable at all.", "The chemical potentials rest on energies at 0 K in r²SCAN+rVV10, by our DFT code, of the elements, the host and any competing phases, each relaxed within its symmetry and searched for lower magnetic states in small cells. Those phases were picked from lists of known and predicted crystals by earlier calculations and learned potentials' estimates, so one may have been missed. Unmeasured cells that seem to be only the host with a little of the guest weren't counted.", "The formation energy depends only on the difference between the two chemical potentials, and other pairs may give the same.", "At a charge of 0 and −1 it has moved so far that it is really an interstitial beside a vacancy."], "on HSE06": ["Our DFT code then relaxed the perfect cell and seven of the defect's structures in HSE06, on the same lattice but without dispersion forces. The perfect cell's atoms hardly moved. The valence-band top is the perfect cell's highest level, moved by HSE06's step from its k-point to the true top, and the gap of 0.9 eV is HSE06's by our DFT code.", "At each structure's end our DFT code searched for a lower electronic state, with the net spin free. The atoms were held in that search, so it can miss a state that is lower only once they have moved. For the states that count it found none more than 0.03 eV lower.", "Last, this hybrid relaxed the defect straight from each supplied structure. At 0 that gave no clearly lower state that is counted.", "With r²SCAN+rVV10, VASP also relaxed the states that are stable or nearly so in a larger supercell, of 128 atoms whose images lie 17.3 Å apart, and corrected them likewise. That changed their energies by +0.04 eV at +1, +0.23 eV at 0 and +0.09 eV at −1. In that cell they and the perfect crystal were last relaxed with four k-points in place of one, which by itself changed their energies by up to 0.09 eV, except that a state with a trapped or a widely spread carrier kept one, and takes that change from a state without it. HSE06 wasn't run in that cell, and its energies at those charges are given the same changes. A still larger cell might move a level by up to as much again, either way. Any other charge takes the change of the nearest one that was repeated without a trapped carrier. Where its own electron is spread and not trapped, that state takes the change of the one without it. But the hybrid's state takes 0.00 eV at 0 instead, which is r²SCAN+rVV10's change for another of its structures or spins.", "As the Fermi level rises through the gap, the defect's charge goes from +1 to 0. (+1/0) lies 0.65 eV above the valence-band top and 0.23 eV below the conduction-band bottom. No negative state was found to be stable in the gap (though the crossing (0/−1) lies only 0.11 eV inside the conduction band).", "Counting from the valence-band top, the study from r²SCAN+rVV10's energies, in the same gap, has (+1/0) at 0.74 eV; (0/−1) at 0.82 eV.", "At a charge of +1, it has 4 Sb at 2.78 Å, where Ga had 4 Sb at 2.64 Å. At a charge of 0, with one unpaired electron and 62% of the atoms' spin on one Hf, it has 4 Sb at 2.78 Å, where Ga had 4 Sb at 2.64 Å.", "At a charge of −3 it can rearrange, but the best such structure that was found misses being stable by 0.74 eV where it comes nearest: it has 2 Ga at 2.69 Å and 4 Sb at 2.78 to 2.90 Å, where Ga had 4 Sb at 2.64 Å, and lies 0.9 Å off the site, and 2 Ga atoms have moved 1.4 Å towards the defect's site.", "The defect's own relaxation in HSE06 gained 0.00 eV at +1, 0.01 eV at 0, 0.03 eV at −1, 0.02 eV at −2 and 0.01 eV at −3.", "At a charge of 0 the defect can capture a hole from the valence-band top, which frees 0.65 eV. The atoms then move, by 2.2 amu^½ Å in mass-weighted distance, and give 0.08 eV to phonons. Of that relaxation, 0.02 eV is the correction for the cell's size, mostly for the ions' polarisation beyond it. The motion and its forces are only those within the cell. They relax too little within the cell for the phonons' energy to be told from noise. Any error in HSE06's gap passes into these energies. This isn't the light of a transition within Hf's own d or f shells, which wasn't calculated. This hybrid's light, as it's calculated here, wasn't checked against measurement. In r²SCAN+rVV10 a larger supercell with four k-points makes the relaxation energy 72% higher. Neither cell's value is known to be right. This capture's own is the first cell's, so it and the distance, Huang–Rhys factor, barrier and emission that go with it can't be trusted. The zero-phonon line doesn't depend on it.", "Where Hf has a partly filled d or f shell, its levels are less sure, since its starting structures and spins come mostly from semilocal functionals, and a hybrid too can misplace such a shell."], "on DD-RSH-CAM": ["Our DFT code then relaxed the perfect cell and seven of the defect's structures in DD-RSH-CAM, on the same lattice but without dispersion forces. The perfect cell's atoms hardly moved. The valence-band top is the perfect cell's highest level, moved by DD-RSH-CAM's step from its k-point to the true top, and the gap of 1.0 eV is DD-RSH-CAM's by our DFT code. DD-RSH-CAM's share of exact exchange falls from 100% at short range to 7% at long range, which is the inverse of the crystal's electronic permittivity, and is half way between at 0.4 Å.", "At each structure's end our DFT code searched for a lower electronic state, with the net spin free. The atoms were held in that search, so it can miss a state that is lower only once they have moved. For the states that count it found none more than 0.03 eV lower.", "Last, this hybrid relaxed the defect straight from each supplied structure. At 0 that gave no clearly lower state that is counted.", "With r²SCAN+rVV10, VASP also relaxed the states that are stable or nearly so in a larger supercell, of 128 atoms whose images lie 17.3 Å apart, and corrected them likewise. That changed their energies by +0.04 eV at +1, +0.23 eV at 0 and +0.09 eV at −1. In that cell they and the perfect crystal were last relaxed with four k-points in place of one, which by itself changed their energies by up to 0.09 eV, except that a state with a trapped or a widely spread carrier kept one, and takes that change from a state without it. DD-RSH-CAM wasn't run in that cell, and its energies at those charges are given the same changes. A still larger cell might move a level by up to as much again, either way. Any other charge takes the change of the nearest one that was repeated without a trapped carrier. Where its own electron is spread and not trapped, that state takes the change of the one without it.", "As the Fermi level rises through the gap, the defect's charge goes from +1 to 0, then −1. (+1/0) lies 0.55 eV above the valence-band top and 0.47 eV below the conduction-band bottom. (0/−1) lies 0.78 eV above the valence-band top and 0.23 eV below the conduction-band bottom.", "Counting from the valence-band top, the study from r²SCAN+rVV10's energies, in HSE06's gap of 0.9 eV, has (+1/0) at 0.74 eV; (0/−1) at 0.82 eV. That puts (+1/0) 0.14 eV and (0/−1) 0.06 eV below HSE06's conduction-band bottom.", "At a charge of +1, it has 4 Sb at 2.77 Å, where Ga had 4 Sb at 2.64 Å. At a charge of 0, with one unpaired electron and 45% of the atoms' spin on one Hf, it has 3 Ga at 2.81 to 2.91 Å and 6 Sb at 2.85 to 3.17 Å, where Ga had 4 Sb at 2.64 Å (of which 1 Sb is now 4.55 Å away), and lies 2.4 Å off the site. At a charge of −1, with two unpaired electrons and 39% of the atoms' spin on one Hf, it has 3 Ga at 2.79 to 2.90 Å and 6 Sb at 2.89 to 3.15 Å, where Ga had 4 Sb at 2.64 Å (of which 1 Sb is now 4.57 Å away), and lies 2.5 Å off the site.", "At a charge of −3 it can rearrange, but the best such structure that was found misses being stable by 0.37 eV where it comes nearest: it has 2 Ga at 2.71 Å and 4 Sb at 2.79 to 2.89 Å, where Ga had 4 Sb at 2.64 Å, and lies 0.9 Å off the site, and 2 Ga atoms have moved 1.4 Å towards the defect's site, and two Sb have formed a bond of 3.30 Å.", "The defect's own relaxation in DD-RSH-CAM gained 0.00 eV at +1, 0.02 eV at 0, 0.04 eV at −1, 0.03 eV at −2 and 0.03 eV at −3.", "At a charge of 0 the defect can capture a hole from the valence-band top, which frees 0.55 eV. The atoms then rearrange, by 32.4 amu^½ Å in mass-weighted distance, and give 0.03 eV to phonons. An atom moves by 1.5 Å or more, even to the nearest copy of the final structure. They relax too little within the cell for the phonons' energy to be told from noise. Any error in DD-RSH-CAM's gap passes into these energies. One pair of parabolas doesn't describe so long a move, so the phonons' energy, the Huang–Rhys factor and the barrier can't be trusted. This isn't the light of a transition within Hf's own d or f shells, which wasn't calculated. This hybrid's light, as it's calculated here, wasn't checked against measurement. In r²SCAN+rVV10 a larger supercell with four k-points makes the relaxation energy 72% higher. Neither cell's value is known to be right. This capture's own is the first cell's, so it and the distance, Huang–Rhys factor, barrier and emission that go with it can't be trusted. The zero-phonon line doesn't depend on it.", "Where Hf has a partly filled d or f shell, its levels are less sure, since its starting structures and spins come mostly from semilocal functionals, and a hybrid too can misplace such a shell.", "The charge 0 is stable by only 0.11 eV, which is within this method's error, so it may not be stable at all.", "At a charge of 0 and −1 it has moved so far that it is really an interstitial beside a vacancy."]}, "run_times": ["HSE06 single point, with a search for lower states, in our DFT code, 2 runs (54 atoms): 107 to 175 s each on 8 vCPUs (AMD EPYC).", "HSE06 relaxation, with a search for lower states, in our DFT code, 8 runs (54 atoms): 77 to 1,057 s each on 8 vCPUs (AMD EPYC, Intel Xeon).", "HSE06 band edges of the host in our DFT code (2 atoms): 7 s on 16 vCPUs (AMD EPYC).", "DD-RSH-CAM single point, with a search for lower states, in our DFT code, 2 runs (54 atoms): 146 to 216 s each on 8 vCPUs (AMD EPYC).", "DD-RSH-CAM relaxation, with a search for lower states, in our DFT code, 8 runs (54 atoms): 134 to 2,947 s each on 8 vCPUs (AMD EPYC, Intel Xeon).", "DD-RSH-CAM band edges of the host in our DFT code (2 atoms): 6 s on 16 vCPUs (AMD EPYC).", "HSE06 single point of a reference in our DFT code, 2 runs (2 to 4 atoms): 21 to 23 s each on 8 vCPUs (AMD EPYC).", "r²SCAN+rVV10 single point, with a search for lower states, in our DFT code, 4 runs (54 atoms): 44 to 156 s each on 8 vCPUs (AMD EPYC, Intel Xeon).", "r²SCAN+rVV10 single point of a reference in our DFT code, 2 runs (2 to 4 atoms): 5 to 6 s each on 8 vCPUs (AMD EPYC).", "G₀W₀ of the host in our DFT code (2 atoms): 26 s on 16 vCPUs (Intel Xeon).", "G₀W₀ of a doped supercell in our DFT code (54 atoms): 168 s on 16 vCPUs (Intel Xeon)."]}